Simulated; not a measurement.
{"formula": "CaLaCo", "space_group": "Cmcm", "property": "orbital make-up of the electronic states", "method": {"name": "r²SCAN, with Löwdin's projections of the states", "program": "our DFT code", "known_error": "In our tests on 61 crystals, our DFT code and VASP agreed within 0.05 eV on a centre and 1 point on a share nine times in ten, but another choice of orbitals often changes a share by 10 to 60% of itself, and typically moves a centre by 0.1 eV, or by 0.3 for an early metal's d and 0.7 for a metal's p."}, "notes": ["Our DFT code projects the states on free atoms' orbitals, made orthogonal by Löwdin's method, and our own script averages over energy, so counts and shares are approximate.", "A shell's centre is the mean energy of the middle 80% of its filled states, over all its element's atoms, and its marks are the means around their 10% and 90% points. Its count includes its share of the bonds, so a formally empty shell has one too.", "Energies are from the Fermi level, and states are counted down to −12 eV, or −17 for La 5d. A shell may have gaps between its marks, so its centre is a mean and needn't be a level. Weight in a distant band can pull a mark far out, and the centre too.", "Densities of states are of both spins, and are converged to about 5%, except beside narrow peaks and in dips. Those at the Fermi level are averaged over about 0.1 eV, so beside a steep edge they take in its tail.", "The rest of the states lies in shells that aren't named, such as most elements' outer s, or in no orbital, as between the atoms. Most metals' empty p shells aren't projected on, so their neighbours' counts and shares take in part of that weight.", "The empty d shell of Ca is projected on for the shares, and not for the counts.", "The d shells of Ca and La are wide enough to take in part of the neighbours' states, so their weight in the filled states and at the Fermi level can be too high.", "The f shell of La is empty in the free atom, so its count is mixed in from other states, and its weight in the filled states and at the Fermi level depends much on the projection.", "The remaining notes are on the crystal's structure and ground state.", "r²SCAN puts the magnetic metals Cr, Fe and Co too low in energy beside many of their compounds, so one that has been made can seem unstable, most of all where that element is among its competing phases.", "r²SCAN can give a metal moments that are too large, or that the real one lacks, and can choose the wrong order."], "caution": "The crystal's structure or ground state is in some doubt; see the notes after the results.", "structure": {"cell": {"a": 4.071, "b": 23.043, "c": 4.008}, "sites": [["Ca", "4c", 0, 0.1926, 0.25], ["La", "4c", 0, 0.4283, 0.25], ["Co", "4c", 0, 0.0226, 0.25]], "relaxed_in": "r²SCAN", "starting_structure": "a calculated one from the Alexandria database"}, "values": {"filled_shells": {"La 5d": {"electrons_per_atom": 2.4, "centre_eV": -1.6, "lower_mark_eV": -3.4, "upper_mark_eV": -0.3}, "La 4f": {"electrons_per_atom": 0.2, "centre_eV": -1.37, "lower_mark_eV": -3.1, "upper_mark_eV": -0.3}, "Co 3d": {"electrons_per_atom": 7.8, "centre_eV": -2.17, "lower_mark_eV": -3.7, "upper_mark_eV": -0.8}}, "states_at_the_fermi_level_per_eV_per_atom": 0.73, "mean_states_per_eV_per_atom_in_ranges_from_the_fermi_level": {"−1.5 to 0 eV": 1.04, "−0.3 to 0 eV": 0.77, "0 to 0.3 eV": 0.89, "0 to 1.5 eV": 1.4}, "shares_at_the_fermi_level_percent": {"La 5d": 30, "Ca 3d": 29, "Co 3d": 16, "La 4f": 2, "the rest": 23}, "states_at_the_fermi_level_per_eV_per_atom_of_its_element": {"Ca 3d": 0.63, "La 5d": 0.66, "La 4f": 0.054, "Co 3d": 0.34}}, "ground_state": {"method": "r²SCAN", "program": "our DFT code", "energy_above_hull_meV_per_atom": 73, "magnetic_order": "antiferromagnetic"}, "notes_on_the_results": {"notes": ["Within 1.5 eV of the Fermi level the density of states, per eV and atom and averaged over about 0.1 eV, is highest (1.81) at the upper end of that range. Within 1.5 eV of the Fermi level it is lowest (0.70) at −0.05 eV.", "The remaining notes are on the crystal's structure and ground state.", "Another structure of this formula, one built by analogy with a form of NaLaCo, in space group P-3m1, lies 51 meV per atom below the crystal.", "In its magnetic order, a distortion strains the crystal by up to 0.4%, which is averaged out in the structure that is given."]}, "run_times": {"this_property": ["Our DFT code, r²SCAN single point with density of states, 2 runs (12 atoms, 135 k-points, 768-point k-mesh for the density of states, spin-polarised): 86 to 97 s each on 16 vCPUs (AMD EPYC).", "Of these, the runs added for the analysis of the shells (methods run: r²SCAN) used 26 vCPU-minutes.", "Of these, the runs added for the analysis of the Fermi level (methods run: r²SCAN) used 23 vCPU-minutes.", "A calculation may also rest on runs that weren't added for it."]}}